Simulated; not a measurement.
{"formula": "CaTiTeO6", "space_group": "P312", "property": "point defect", "of": {"defect": "F on O's site"}, "method": {"name": "r²SCAN supercell at one k-point, searched from several starting structures in PBEsol, corrected for its size, and set against HSE06's band edges", "program": "VASP 6.6.1, with our DFT code for the band edges and the permittivity, and pydefect 0.10.1 for the correction"}, "notes": ["Charges from +1 to −1 were calculated, in a supercell of 72 atoms whose images lie 10.0 Å apart. There, at one mean-value k-point, away from Γ, VASP relaxed eleven defect structures with PBEsol, and then, with r²SCAN, the best at each charge that the defect held. A relaxation stops, often at its first step in the second functional, once it is predicted to gain under 4 meV more in the first or 8 meV in the second, and that gain is counted. One that runs out of steps may have up to 50 meV left. The size correction (after Kumagai and Oba) uses a static permittivity of 9.3 to 15.8 by axis.", "Only the nearest neighbours are listed, so longer bonds may be left out. In such a compound of Ti, HSE06's gap may be too wide as well as too narrow, and the levels' depths err with it. The edges' error also passes into the formation energies of charged states, and of those with a shallow or localised carrier.", "The remaining notes are on the crystal's structure and ground state.", "In a wide-gap oxide of Ti, V, Nb, Ta, Mo or W, the gap in r²SCAN is typically 0 to 15% below the measured edge of absorption, by our tests."], "caution": "Some of these results are doubtful; see the notes after them.", "values": {"host_band_gap_eV": 4.29, "stable_charges": null, "transition_levels": [{"charges": "+1/0", "above_valence_band_eV": null, "below_conduction_band_eV": null}, {"charges": "0/-1", "above_valence_band_eV": null, "below_conduction_band_eV": null}], "formation_energy_with_fermi_level_at_valence_band_top_eV": {"+1": -1.82, "0": null, "-1": 4.95}, "formation_energy_with_fermi_level_in_mid_gap_eV": 0.32, "growth_for_these_energies": {"favours_the_defect": "most", "chemical_potentials_from_elements_at_0_K_eV": {"F": -3.09, "O": -1.1}, "in_equilibrium_with": ["solid TiO₂ from the Materials Project", "solid CaF₂ from the Materials Project", "solid TiTe₃O₈ from the Materials Project"]}, "unpaired_electrons": {"+1": 0, "0": 1, "-1": 0}}, "structure": {"cell": {"a": 5.16, "c": 5.007}, "sites": [["Ca", "1a", 0, 0, 0], ["Ti", "1d", "1/3", "2/3", 0.5], ["Te", "1f", "2/3", "1/3", 0.5], ["O", "6l", 0.3758, 0.0061, 0.7131]], "relaxed_in": "r²SCAN", "starting_structure": "a calculated one, made by putting other elements into a structure from the Materials Project or the Crystallography Open Database and relaxing it with the learned potential PET-OMat"}, "ground_state": {"method": "r²SCAN", "program": "our DFT code", "energy_above_hull_meV_per_atom": 0, "magnetic_order": "none"}, "notes_on_the_results": {"notes": ["Aligned by the mean electrostatic potential, HSE06's valence-band top lies 0.78 eV below r²SCAN's, and its conduction-band bottom 0.46 eV above r²SCAN's, whose gap is 3.06 eV with the supercell's settings. These values leave out spin–orbit coupling, which hardly changes the ground state's gap. Unless it is said below, a deep level stays put while those edges move, so its depth changes by that edge's shift.", "The charges' crossing (+1/−1) lies 3.39 eV above the valence-band top.", "At a charge of +1, it has 1 Te at 2.08 Å, 1 Ti at 2.18 Å, 1 Ca at 2.46 Å and 1 O at 2.50 Å, where O had 1 Te at 1.93 Å, 1 Ti at 1.97 Å, 1 Ca at 2.40 Å and 1 O at 2.51 Å. At a charge of −1, it has 1 Ti at 2.00 Å and 1 Ca at 2.30 Å, where O had 1 Te at 1.93 Å, 1 Ti at 1.97 Å and 1 Ca at 2.40 Å (of which 1 Te is now 2.50 Å away), and lies 0.6 Å off the site. At a charge of 0 the defect has the localised electron. 26% of its orbital is on one Te, with 42% in all on four O, 7% on one Ti and 6% on one F nearby. The Te's 5 bonds to O, of 1.89 Å, lengthen by between 0.01 and 0.10 Å, and its bond to F, of 2.08 Å, lengthens by 0.28 Å.", "The following capture's numbers are only for information, and aren't settled, since the energy of one of its two charges isn't. At a charge of 0 the defect can capture a hole from the valence-band top, which frees 3.20 eV. The atoms then move, by 2.2 amu^½ Å in mass-weighted distance, and give 1.44 eV to phonons, so the emission peaks at 1.77 eV. Of that relaxation, 0.36 eV is the correction for the cell's size, mostly for the ions' polarisation beyond it. The motion and its forces are only those within the cell. By the forces that set off that motion, the phonons' mean energy is 63 meV, and so the Huang–Rhys factor is 23. That makes the band 0.71 eV wide at half its height in the cold, and 0.77 eV at 300 K. The two states' parabolas cross 0.54 eV up, which is the classical barrier to capture without light. Any error in HSE06's gap passes into these energies.", "At a charge of 0 the electron is loosely trapped. In our tests such ones came out up to 1.1 eV deeper than in HSE06, so that charge's energy and levels aren't settled.", "These numbers aren't settled, and are only for information. The charges that came out stable are +1, 0 and −1. With the Fermi level at the valence-band top, the formation energy came out at 1.38 eV at a charge of 0. A localised carrier's energy is from an orbital of the distorted cell without it, and moves with its band edge from r²SCAN to HSE06. Counted from the valence-band top, the runs put the level (+1/0) at 3.20 eV and the level (0/−1) at 3.57 eV.", "F₂ and O₂ are taken as no richer than at 1000 K and 1 bar, and all else is at 0 K. With the Fermi level less than 1.82 eV above the valence-band top its energy is below zero, so it would form until it had pushed the Fermi level back."], "on_the_method": {"known_error": "Twenty donors' levels were 0.15 eV from measured ones on average, but the seven deeper than 0.1 eV were 0.4 off and the worst 1.4; formation energies were 0.5 eV off for Schottky and Frenkel pairs, nearly all in halides, and a like calculation of neutral oxygen vacancies was 0.8 eV off."}}, "run_times": {"this_property": ["Our DFT code, r²SCAN single point (9 atoms, 96 k-points): 6 s on 4 vCPUs (AMD EPYC).", "Our DFT code, HSE06 single point with band energies (9 atoms, 4×4×4 k-mesh, bands at 2 k-points): 20 s on 16 vCPUs (AMD EPYC).", "Our DFT code, r²SCAN single point with band energies (9 atoms, 6×6×6 k-mesh, bands at 4 k-points): 8 s on 4 vCPUs (AMD EPYC).", "Our DFT code, r²SCAN DFPT Γ-point phonons, permittivity and Born charges with their ground state (9 atoms, 96 k-points, further k-points of its own for the field's response): 18 s on 16 vCPUs (AMD EPYC).", "pydefect, finite-size charge corrections, 17 runs: 2 to 3 s each on 4 vCPUs (Intel Xeon), summing to 39 s.", "Its runs, timed or not, include those on the perfect crystal, and any on an element, but not those behind its hull of competing phases."]}}